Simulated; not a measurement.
{"step": "Ir(hfac)* + H* → Ir* + Hhfac*", "abbreviations": {"Hhfac": "hexafluoroacetylacetone (enol), C5H2O2F6", "hfac": "hexafluoroacetylacetonate, C5HO2F6"}, "face": "Ir(211)", "about": "Part of a network of reactions for the thermal atomic layer deposition of Ir on itself. The slab was cut from the crystal at rev-vdW-DF2's lattice (a = 3.859 Å), and is 8.5 Å thick, with its lowest 50% of atoms held. It has (111) terraces three atoms wide, between (100) steps. In rev-vdW-DF2's tests of this slab with Cl, CO and an adatom, a finer k-mesh than the energies' moved an energy of adsorption by up to 0.008 eV (0.4%), a wider cell (where the site was the same) by 0.009 eV (0.5%), and more held layers by 0.02 eV (1.2%), where the percentages are of those energies' mean size.", "method": "Plane-wave PAW DFT in our DFT code. rev-vdW-DF2 made the structures and vibrations, from starts that learned potentials proposed, and r²SCAN+rVV10, optB88-vdW and RPBE are single points on those structures. optB88-vdW is close kin to rev-vdW-DF2, so their agreement shows little, and RPBE has no dispersion, so it binds large fragments too weakly. A star marks what is adsorbed. Each fragment is alone in its cell on a clean face, where a film that grows is crowded and rough. Energies are electronic, with no zero-point energy unless they say so. The slab is Ir120, with its lowest 60 atoms held, in a cell of 1.82 nm² by 27.5 Å, with a dipole correction. Its k-mesh is 2×2 shifted for structures and 2×2 shifted for energies, which are extrapolated from a Gaussian smearing of 0.2 eV. Each energy had a search for lower electronic states. rev-vdW-DF2's also tested for a magnet, and the other methods have spin only where it found one. Wavenumbers are with the slab held still, so by the reduced mass the stretch of a bond to one of its atoms is too low, by up to about half where that atom is much the lighter. Reactants and products are each at their lowest found, and apart, from runs that aren't among those timed here. Atoms count as bonded within 1.22 times the sum of their covalent radii plus 0.1 Å, and hollows of different stacking aren't told apart.", "search": "The learned potential PET-MAD began 64 scans, and refined the lowest. Another learned potential climbed from 32 copies of the lowest tops. DFT tried 1 of the lowest paths, and a lower one may exist. Moves between sites and conformers are taken to be faster than the step. One calculator jumped between all these structures, which is the likely cause of any warning on its trajectory's energy.", "known_errors": ["Against 15 barriers of small molecules on Ru, Rh, Ir and NiAl, derived from measurements (three are those of functionals that match molecular beams, one of them RPBE), the mean absolute error was 0.41 eV (46% of the mean size) in rev-vdW-DF2, 0.50 (55%) in r²SCAN+rVV10, 0.35 (39%) in optB88-vdW and 0.16 (18%) in RPBE. On average rev-vdW-DF2 put the 7 from the gas 0.56 eV (77%) too low, the 5 splittings on the surface 0.29 eV (31%) too low and the 3 recombinations 0.28 eV (22%) too high. In rev-vdW-DF2, 29 differences between them of over 0.2 eV (0.87 on average) were 58% off, and 86% had the right sign. So rev-vdW-DF2 missed our pass mark (0.2 eV and 25%, with differences under 50% off and 85% right in sign). RPBE met it. Trends between faces are barely tested. No measured case had a halogen, a precursor or a large ligand, or was on Mo or a silicide.", "In all 26 whole reactions that were checked against tabulated enthalpies (of metal halides, carbonyls and RuO₄), all four methods put the way from the gaseous precursor to the film too far uphill, by a mean 1.6 to 1.9 eV a molecule (47% to 57% of the mean size). Their spread doesn't show this error, and how it's shared among the steps is unknown.", "A random 162 steps were searched again on PET-MAD alone, about three times as hard and from another seed. In rev-vdW-DF2 its top was over 0.1 eV lower (about 14% of a typical barrier) in 24, and that much higher in 11. Only 10 of the lower ones were converged saddles that lead to the products, and those were at most 0.5 eV lower.", "As a test of the program alone, VASP made r²SCAN+rVV10 single points on the same structures for 1099 steps of smaller fragments without spin. Its barriers differed from our DFT code's by a mean 0.004 eV (0.6% of their mean size), and by at most 0.03."], "outcome": "The top is a saddle that was converged on DFT's forces, with a negative curvature along its mode. DFT relaxations from its two sides gave the structures before and after it. Those could stop at 0.05 eV/Å, so either may be a shelf and no true minimum. It's the highest point of a path of several stages, not all of which DFT followed.", "top_above_the_reactants_eV": {"rev-vdW-DF2": 1.69, "r²SCAN+rVV10": 1.96, "optB88-vdW": 1.55, "RPBE": 1.6, "range": "0.41 eV, 24% of their mean size (0.41 eV without RPBE)"}, "reaction_energy_eV": {"rev-vdW-DF2": 0.42, "r²SCAN+rVV10": 0.51, "optB88-vdW": 0.38, "RPBE": 0.43, "range": "0.13 eV, 30% of their mean size (0.13 eV without RPBE)", "signs": "agree"}, "rates": {"about": "By transition-state theory, at kT/h over the highest in free energy of the top and the two sides, with no tunnelling, diffusion or count of equivalent paths. Where two fragments meet, a constant is per site, and is to be multiplied by both coverages. The adsorbate's atoms vibrate harmonically on a rigid slab, with imaginary modes and those under 50 cm⁻¹ raised to that, which understates the entropy of what is loosely bound.", "°C": [200, 300, 400], "forward": {"rev-vdW-DF2_zero_point_change_to_the_top_eV": 0.11, "rev-vdW-DF2_prefactor_over_the_top_at_300_°C_per_s": "1.7e+13", "log10_rate_constant_per_s": {"rev-vdW-DF2": [-6.0, -2.6, -0.2], "r²SCAN+rVV10": [-8.9, -5.0, -2.3], "optB88-vdW": [-4.5, -1.4, 0.8], "RPBE": [-5.0, -1.8, 0.5], "range": [4.4, 3.6, 3.1], "range_without_RPBE": [4.4, 3.6, 3.1]}}, "backward": {"rev-vdW-DF2_zero_point_change_to_the_top_eV": -0.03, "rev-vdW-DF2_prefactor_over_the_top_at_300_°C_per_s": "1.2e+13", "log10_rate_constant_per_s": {"rev-vdW-DF2": [-0.3, 2.1, 3.8], "r²SCAN+rVV10": [-2.1, 0.6, 2.5], "optB88-vdW": [0.8, 3.0, 4.5], "RPBE": [0.9, 3.0, 4.6], "range": [3.0, 2.4, 2.1], "range_without_RPBE": [2.9, 2.4, 2.0]}}}, "in_rev-vdW-DF2": {"apart": {"Ir(hfac)*": "Ir to 5 Ir; C to 1 Ir (×3); O to 1 Ir", "H*": "H to 2 Ir", "Ir*": "Ir to 5 Ir", "Hhfac*": "O to 1 Ir; C to 1 Ir (×3)"}, "along_the_path": {"before": {"eV_against_the_top_on_the_structures_mesh": -0.72, "parting_Ir1–C6_Å": 2.12, "forming_O7–H16_Å": 0.99, "bonded": "Ir to 5 Ir; O to 1 Ir; C to 1 Ir"}, "top": {"eV_against_the_top_on_the_structures_mesh": 0.0, "parting_Ir1–C6_Å": 3.11, "forming_O7–H16_Å": 0.98, "bonded": "Ir to 5 Ir; O to 1 Ir; C to 1 Ir"}, "after": {"eV_against_the_top_on_the_structures_mesh": -0.44, "parting_Ir1–C6_Å": 4.87, "forming_O7–H16_Å": 0.98, "bonded": "Ir to 5 Ir; O to 1 Ir; C to 1 Ir (×2)"}}, "at_the_top": {"bonds_to_the_slab_Å": {"Ir1–Ir(s)": [2.55, 2.56, 2.6, 2.63, 2.74], "O2–Ir(s)": [1.96], "C3–Ir(s)": [2.13]}, "own_bonds_Å": {"O2–C3": 1.42, "C3–C4": 1.5, "C4–C6": 1.36, "C6–O7": 1.36, "C6–C8": 1.52, "C8–F9": 1.35, "C8–F10": 1.36, "C8–F11": 1.36, "C3–C12": 1.55, "C12–F13": 1.36, "C12–F14": 1.35, "C12–F15": 1.36}, "bader_charge_e": -0.63, "bader_charges_e": {"Ir1": -0.02, "O2": -0.88, "C3": 0.41, "C4": 0.01, "C6": 0.53, "O7": -1.08, "C8": 1.73, "F9": -0.61, "F10": -0.63, "F11": -0.63, "C12": 1.74, "F13": -0.64, "F14": -0.63, "F15": -0.62}, "work_function_eV": {"clean": 5.53, "with_it": 5.58}, "d_band_centre_of_the_bonded_atoms_when_clean_eV": -2.05, "largest_move_of_a_slab_atom_Å": 0.1, "wavenumbers_cm-1": "28i 32 40 58 60 63 80 85 100 105 128 146 149 197 233 259 304 310 354 396 418 458 475 490 522 540 588 602 631 677 696 773 814 861 932 990 1068 1074 1087 1095 1102 1161 1194 1249 1327 1607 3068 3544", "structure_Å": "Ir1 0.00 0.00 0.75; O2 4.57 0.21 1.95; C3 3.89 1.45 2.03; C4 2.50 1.19 2.57; H5 2.42 0.24 3.10; C6 1.42 2.01 2.64; O7 1.38 3.25 2.08; C8 0.28 1.70 3.59; F9 0.55 2.13 4.84; F10 0.02 0.37 3.67; F11 -0.86 2.32 3.19; C12 4.68 2.34 3.02; F13 4.09 3.55 3.18; F14 5.95 2.54 2.61; F15 4.74 1.76 4.25; H16 0.45 3.58 2.05; Ir(s) -0.12 1.44 -1.36; Ir(s) 0.45 -1.33 -1.38; Ir(s) 2.28 0.48 -0.70; Ir(s) -2.35 0.94 0.03; Ir(s) -1.80 -1.73 0.03; Ir(s) 4.71 -0.40 0.09; Ir(s) 4.10 2.26 0.07"}}, "notes": ["Whatever has over nine atoms other than H is in a wider cell than the rest. Each energy is taken against its own cell's clean slab."], "run_times": ["a search for a fragment's poses with the learned potential PET-MAD (135 atoms): 1,848 s on 16 vCPUs (AMD EPYC).", "a search for a step's saddles with the learned potential PET-MAD (136 atoms): 5,716 s on 16 vCPUs (AMD EPYC).", "rev-vdW-DF2 search for a saddle and its ends in our DFT code, with the learned potential PET-MAD choosing the steps (136 atoms): 3,967 s on 16 vCPUs (Intel Xeon).", "rev-vdW-DF2 relaxation of a slab in our DFT code (120 atoms): 117 s on 16 vCPUs (AMD EPYC).", "rev-vdW-DF2 single point on a slab in our DFT code, with a search for lower electronic states, 3 runs (120 to 136 atoms): 104 to 699 s each on 16 vCPUs (AMD EPYC).", "r²SCAN+rVV10 single point on a slab in our DFT code, with a search for lower electronic states, 2 runs (120 to 136 atoms): 295 to 311 s each on 16 vCPUs (AMD EPYC).", "optB88-vdW single point on a slab in our DFT code, with a search for lower electronic states, 2 runs (120 to 136 atoms): 97 to 120 s each on 16 vCPUs (AMD EPYC).", "RPBE single point on a slab in our DFT code, with a search for lower electronic states, 2 runs (120 to 136 atoms): 76 to 102 s each on 16 vCPUs (AMD EPYC, Intel Xeon).", "searches for saddles and their ends with a learned potential, and not DFT (136 atoms): 42 s on one shared H100.", "rev-vdW-DF2 force constants of an adsorbate by finite differences in our DFT code, 3 runs (136 atoms): 1,337 to 3,207 s each on 16 vCPUs (AMD EPYC, Intel Xeon)."]}